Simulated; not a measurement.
{"formula": "Ag8Zn2In", "space_group": "C2/m", "property": "plasma frequency and Fermi velocity", "method": {"name": "r²SCAN", "program": "The DFT code and BoltzTraP2 26.3.1", "known_error": "In our tests on 28 metals, its plasma frequencies missed the measured ones by 13% in the median and were mostly too high, most of all in the magnets Fe and FeSn, at 1.7 and 2.6 times the measured."}, "notes": ["BoltzTraP2 interpolated the bands from 14288 irreducible k-points. The sums over the Fermi surface are at 300 K, without spin–orbit coupling. The plasma frequency is Drude's, unscreened. All electrons are taken to have one mean free path λ, which isn't calculated. Correlations that make electrons heavier are left out."], "structure": {"cell": {"a": 14.619, "b": 4.106, "c": 6.561, "beta": 107.3}, "sites": [["Ag", "4i", 0.0989, 0, 0.4635], ["Ag", "4i", 0.1826, 0, 0.9197], ["Ag", "4i", 0.3534, 0, 0.7932], ["Ag", "4i", 0.453, 0, 0.2756], ["Zn", "4i", 0.2768, 0, 0.3559], ["In", "2a", 0, 0, 0]], "relaxed_in": "r²SCAN", "starting_structure": "a calculated one from the Alexandria database"}, "values": {"plasma_frequency_eV": 7.76, "rms_fermi_velocity_1e5_m_per_s": 12.5, "resistivity_times_mean_free_path_1e-16_ohm_m2": 10.5, "lowest_plasma_frequency_eV": 7.3, "highest_plasma_frequency_eV": 8.21, "resistivity_times_mean_free_path_along_best_axis_1e-16_ohm_m2": 9.56, "resistivity_times_mean_free_path_along_worst_axis_1e-16_ohm_m2": 11.7}, "ground_state": {"method": "r²SCAN", "program": "dft", "energy_above_hull_meV_per_atom": 13, "magnetic_order": "none"}, "notes_on_the_results": {"notes": ["The plasma frequency is 8.21 eV at 18° from the normal to the bc plane, 7.74 along b and 7.30 at 18° from c, with a root mean square of 7.76. On their own k-mesh, these sums have 0.25 states per eV and atom at the Fermi level.", "The resistivity times λ is 9.56 × 10⁻¹⁶ Ω m² at 15° from the normal to the bc plane, 10.5 along b and 11.7 at 15° from c, with a harmonic mean of 10.5."]}, "run_times": {"this_property": ["r²SCAN single point with band energies, 38 runs (11 atoms, 240 k-points): from 11 s (bands at 121 k-points) to 37 s (bands at 840 k-points) on 16 vCPUs, summing to 16 min.", "BoltzTraP2, band interpolation and Boltzmann transport, 4 runs (11 atoms, 7 bands): from 11 s (338 irreducible k-points) to 49 s (2,471 irreducible k-points) on 4 vCPUs (AMD EPYC), summing to 86 s.", "BoltzTraP2, band interpolation and Boltzmann transport, 2 runs (11 atoms, 7 bands): 2.6 min (6,959 irreducible k-points) and 12 min (14,288 irreducible k-points) on 32 vCPUs.", "Together these used 12 vCPU-hours."]}}